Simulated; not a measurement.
{"formula": "TlMnVSe3", "space_group": "Cmcm", "property": "Bader charges", "method": {"name": "r²SCAN, with Bader's analysis of the density", "program": "our DFT code", "known_error": "In our tests on over 100 crystals, our DFT code's and VASP's mean charges of an element differed by 0.01 e in the median, and by about 0.3 e at most, in perchlorates, where our DFT code's match a calculation with all the electrons."}, "notes": ["A Bader charge is not an oxidation state: in a salt it's usually smaller, and in an alloy it also counts how the atoms share the space.", "Our own script averages the atoms' charges, and gives any maximum of the density on a bond between two like atoms of a non-metal or metalloid to those atoms.", "Electrons between the atoms, as in an electride, count as an atom's unless the density has a maximum there.", "The values leave out spin–orbit coupling.", "The remaining notes are on the crystal's structure and ground state.", "Without a U, r²SCAN can turn an insulating sulfide or selenide with moments into a metal, as r²SCAN did GaV₄S₈ in our tests, though most such metals had no gap in HSE06 either.", "r²SCAN can give a metal moments that are too large, or that the real one lacks, and can choose the wrong order."], "values": {"mean_charges_e": {"Tl": 0.61, "Mn": 1.02, "V": 1.37, "Se": -1.0}, "mean_basin_volumes_Å3": {"Tl": 29.1, "Mn": 12.6, "V": 11.3, "Se": 29.3}}, "structure": {"cell": {"a": 3.733, "b": 14.848, "c": 10.165}, "sites": [["Tl", "4c", 0, 0.251, 0.25], ["Mn", "4c", 0, 0.5422, 0.25], ["V", "4a", 0, 0, 0], ["Se", "4c", 0, 0.9343, 0.25], ["Se", "8f", 0, 0.3793, 0.539]], "relaxed_in": "r²SCAN", "starting_structure": "a calculated one from the Alexandria database"}, "ground_state": {"method": "r²SCAN", "program": "our DFT code", "energy_above_hull_meV_per_atom": 57, "magnetic_order": "antiferromagnetic"}, "run_times": {"this_property": ["Our DFT code, r²SCAN single point with Bader charges (24 atoms, 160 k-points, spin-polarised): 5.0 min on 16 vCPUs (Intel Xeon)."]}}